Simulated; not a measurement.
{"formula": "LaCeCu2Bi2Sb2", "space_group": "P4mm", "property": "orbital make-up of the electronic states", "method": {"name": "r²SCAN+rVV10, with Löwdin's projections of the states", "program": "our DFT code", "known_error": "In our tests on 61 crystals, our DFT code and VASP agreed within 0.05 eV on a centre and 1 point on a share nine times in ten, but another choice of orbitals often changes a share by 10 to 60% of itself, and typically moves a centre by 0.1 eV, or by 0.3 for an early metal's d and 0.7 for a metal's p."}, "notes": ["Our DFT code projects the states on free atoms' orbitals, made orthogonal by Löwdin's method, and our own script averages over energy, so counts and shares are approximate.", "A shell's centre is the mean energy of the middle 80% of its filled states, over all its element's atoms, and its marks are the means around their 10% and 90% points. Its count includes its share of the bonds, so a formally empty shell has one too.", "Energies are from the Fermi level, and states are counted down to −12 eV, or −17 for La 5d, Ce 5d, Bi 6s, Bi 6p, Sb 5s and Sb 5p. A shell may have gaps between its marks, so its centre is a mean and needn't be a level. Weight in a distant band can pull a mark far out, and the centre too.", "Densities of states are of both spins, and are converged to about 5%, except beside narrow peaks and in dips. Those at the Fermi level are averaged over about 0.1 eV, so beside a steep edge they take in its tail.", "The rest of the states lies in shells that aren't named, such as most elements' outer s, or in no orbital, as between the atoms. Most metals' empty p shells aren't projected on, so their neighbours' counts and shares take in part of that weight.", "The d shells of La and Ce are wide enough to take in part of the neighbours' states, so their weight in the filled states and at the Fermi level can be too high.", "The f shell of La is empty in the free atom, so its count is mixed in from other states, and its weight in the filled states and at the Fermi level depends much on the projection.", "These states are calculated without spin–orbit coupling, which would split Bi 6p, Ce 4f and Sb 5p.", "The remaining notes are on the crystal's structure and ground state.", "r²SCAN leaves the 4f electron of trivalent Ce at the Fermi level, which can make an insulator a metal. A partly filled 4f shell has several states in r²SCAN, and a calculation can end in one that is up to 0.1 eV per atom above the lowest.", "r²SCAN+rVV10 can give a metal moments that are too large, or that the real one lacks, and can choose the wrong order."], "caution": "The crystal's structure or ground state is in some doubt; see the notes after the results.", "values": {"filled_shells": {"La 5d": {"electrons_per_atom": 2.2, "centre_eV": null, "lower_mark_eV": null, "upper_mark_eV": -0.8}, "La 4f": {"electrons_per_atom": 0.2, "centre_eV": -1.56, "lower_mark_eV": -4.8, "upper_mark_eV": -0.2}, "Ce 5d": {"electrons_per_atom": 2.3, "centre_eV": null, "lower_mark_eV": null, "upper_mark_eV": -0.8}, "Ce 4f": {"electrons_per_atom": 1.2, "centre_eV": -0.4, "lower_mark_eV": -1.6, "upper_mark_eV": -0.1}, "Cu 3d": {"electrons_per_atom": 9.8, "centre_eV": -3.27, "lower_mark_eV": -4.1, "upper_mark_eV": -2.2}, "Bi 6s": {"electrons_per_atom": 1.7, "centre_eV": -10.87, "lower_mark_eV": -12.5, "upper_mark_eV": -6.8}, "Bi 6p": {"electrons_per_atom": 3.2, "centre_eV": -2.58, "lower_mark_eV": -6.1, "upper_mark_eV": -0.9}, "Sb 5s": {"electrons_per_atom": 1.6, "centre_eV": -9.79, "lower_mark_eV": -10.5, "upper_mark_eV": -6.1}, "Sb 5p": {"electrons_per_atom": 3.8, "centre_eV": -3.06, "lower_mark_eV": -5.1, "upper_mark_eV": -0.9}}, "states_at_the_fermi_level_per_eV_per_atom": 0.38, "mean_states_per_eV_per_atom_in_ranges_from_the_fermi_level": {"−1.5 to 0 eV": 0.55, "−0.3 to 0 eV": 0.56, "0 to 0.3 eV": 0.31, "0 to 1.5 eV": 0.88}, "shares_at_the_fermi_level_percent": {"Ce 4f": 31, "Bi 6p": 21, "Sb 5p": 20, "La 5d": 7, "Ce 5d": 6, "Cu 3d": 5, "La 4f": 3, "Bi 6s": 2, "the rest": 4}, "states_at_the_fermi_level_per_eV_per_atom_of_its_element": {"La 5d": 0.21, "La 4f": 0.086, "Ce 5d": 0.19, "Ce 4f": 0.96, "Cu 3d": 0.071, "Bi 6s": 0.037, "Bi 6p": 0.33, "Sb 5s": 0.005, "Sb 5p": 0.31}}, "structure": {"cell": {"a": 4.478, "c": 10.058}, "sites": [["La", "1a", 0, 0, 0], ["Ce", "1b", 0.5, 0.5, 0.472], ["Cu", "2c", 0.5, 0, 0.2404], ["Bi", "2c", 0.5, 0, 0.7335], ["Sb", "1a", 0, 0, 0.3848], ["Sb", "1b", 0.5, 0.5, 0.0971]], "relaxed_in": "r²SCAN+rVV10", "starting_structure": "a calculated one from the Open Quantum Materials Database"}, "ground_state": {"method": "r²SCAN+rVV10", "program": "our DFT code", "energy_above_hull_meV_per_atom": 0, "magnetic_order": "antiferromagnetic", "kind_of_order_is_decided_in_this_method": false}, "notes_on_the_results": {"notes": ["Part of La 5d lies far down, among the s bands, which pull its lower mark down to −8.2 eV, and can pull its centre too, which comes out at −2.69 eV, so neither is given as a value.", "Part of Ce 5d lies far down, among the s bands, which pull its lower mark down to −8.3 eV, and can pull its centre too, which comes out at −2.76 eV, so neither is given as a value.", "Within 1.5 eV of the Fermi level the density of states, per eV and atom and averaged over about 0.1 eV, is highest (2.98) at the upper end of that range. Within 1.5 eV of the Fermi level it is lowest (0.22) at +0.30 eV.", "The remaining notes are on the crystal's structure and ground state.", "The magnetic order is undecided, since the states that were compared may fill their orbitals differently.", "Spin–orbit coupling takes the ground state's density of states at the Fermi level from 0.38 to 0.00 per eV per atom."]}, "run_times": {"this_property": ["Our DFT code, r²SCAN+rVV10 single point with density of states (16 atoms, 144 k-points, 847-point k-mesh for the density of states, spin-polarised): 3.3 min on 16 vCPUs (Intel Xeon)."]}}